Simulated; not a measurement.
{"formula": "Ag3CrF6", "space_group": "R-3c", "property": "magnetic ordering temperature, exchange couplings and magnons", "method": {"name": "r²SCAN+U (U = 1 eV on Cr) fit to collinear orders' energies, with a classical Monte Carlo", "program": "The DFT code and UppASD 6.0.2", "known_error": "On oxides and fluorides with a U it was mostly too low, and came within a quarter of the measured ordering temperature for 7 of 9 in our first test but only 1 of 11 in a second, where it gave 0.1 to 2 times the measured one, and it was far too high for a ferromagnetic iodide."}, "notes": ["These values belong to the calculated collinear order, which may well not be the real one, and another order would have others.", "The couplings are from the energies of collinear orders, with the relaxed crystal held. 11 runs were made, in cells of up to 40 atoms. The k-meshes have 16 to 32 points.", "The Curie–Weiss temperature is much rougher than an ordering temperature, and can have the wrong sign where couplings compete.", "A coupling's neighbours are the number of such pairs that an atom of its first site has, on average.", "With the same couplings, quantum spins S would have mean-field and Curie–Weiss temperatures (S + 1)/S times as large as these classical ones.", "With a U the couplings and magnons may still be too strong. Classical spins order too low, which can hide that in the temperature.", "The remaining notes are on the crystal's structure and ground state.", "In our tests on five chlorides and bromides, the gap in r²SCAN with a U was up to 1.5 eV too narrow. We have tested no fluoride, whose gap may be several eV too narrow.", "r²SCAN+U can choose the wrong magnetic order, or give one to a crystal that really has none."], "caution": "The crystal's structure or ground state is in some doubt; see the notes after the results.", "structure": {"cell": {"a": 9.554, "c": 11.011}, "sites": [["Ag", "18e", 0.3476, 0, 0.25], ["Cr", "6b", 0, 0, 0], ["F", "36f", 0.0312, 0.1807, 0.4038]], "relaxed_in": "r²SCAN+U (U = 1 eV on Cr)", "starting_structure": "a calculated one from the Alexandria database"}, "values": {"curie_temperature_K": 1.1, "mean_field_temperature_K": 1.4, "curie_weiss_temperature_K": 1.4, "model_keeps_the_order": true, "magnon_bandwidth_meV": 0.42, "spin_wave_stiffness_meV_Å2": 1.3, "exchange_stiffness_pJ_per_m": 0.01, "mean_spins_with_what_they_induce_μB": {"Cr": 3.0}, "chief_couplings": [{"pair": "Cr–Cr", "distance_Å": 5.51, "neighbours": 2, "J_meV": 0.01}, {"pair": "Cr–Cr", "distance_Å": 5.81, "neighbours": 6, "J_meV": 0.05}, {"pair": "Cr–Cr", "distance_Å": 6.63, "neighbours": 6, "J_meV": 0.01}, {"pair": "Cr–Cr", "distance_Å": 9.18, "neighbours": 6, "J_meV": 0.0}]}, "ground_state": {"method": "r²SCAN+U", "program": "dft", "energy_above_hull_meV_per_atom": 26, "magnetic_order": "ferromagnetic", "kind_of_order_is_decided_in_this_method": false}, "notes_on_the_results": {"notes": ["They are fitted to E = −Σ J e·e over pairs of unit vectors, so a positive J favours parallel spins. There are 4 couplings, out to 9.2 Å, which take in those of longer bonds. The fit misses the energies by 0.00 meV per spin, where those energies span 0.31 meV per spin.", "All of one atom's couplings add up to: Cr +0.36 meV.", "In the model this order is stable against every small turn, so no spiral, canting or other order lies lower.", "The magnons are from linear spin-wave theory without anisotropy. Their stiffness is the geometric mean of three principal values that run from 0.77 to 1.7 meV Å².", "The remaining notes are on the crystal's structure and ground state.", "The magnetic order is undecided, since the lowest states are too close to rank with confidence.", "The gap depends on the order: in r²SCAN+U and on the same k-points, another state, with opposed spins and no net moment, has a gap that is 0.06 eV wider."]}, "run_times": {"this_property": ["r²SCAN+U single point, 4 runs (spin-polarised): from 18 s (20 atoms, 32 k-points) to 50 s (40 atoms, 16 k-points) on 4 vCPUs (AMD EPYC), summing to 1.9 min.", "r²SCAN+U single point, 7 runs (40 atoms, 16 k-points, spin-polarised): 13 to 32 s each on 16 vCPUs (AMD EPYC), summing to 2.3 min.", "UppASD, classical Heisenberg Monte Carlo temperature scan with the model's ground state and spin waves (2 spins and 20 couplings per cell, supercells of some thousands of spins): 28 s on 16 vCPUs (AMD EPYC).", "Together these used 52 vCPU-minutes."]}}